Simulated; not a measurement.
{"formula": "TiBrCl", "space_group": "Pmn2_1", "property": "refractive index and optical absorption", "method": {"name": "r²SCAN+U+rVV10 by independent particles, moved to HSE06's gap, without excitons, local fields, phonons or spin–orbit coupling", "program": "dft", "known_error": "We have no test on magnets, and in our tests on 54 other crystals with direct gaps over 1.2 eV, it missed the refractive index measured below the gap by 3% on average."}, "notes": ["In a magnet one shift for all transitions is crude, and those within an ion's own shell, which colour many such crystals, are missing. Its magnetic order, with its orbitals, has less symmetry than the given structure, and so adds to any difference between polarisations. Domains, or warmth, would average that part out. Local fields would lower the index and the absorption most for light polarised perpendicular to its layers. In our tests on four layered semiconductors, that index less the one within the layers was 0.2 to 0.6 too high, so a large birefringence may be half the real one, and a small one many times too small or of the wrong sign.", "The onsets share the error of HSE06's gap. In our tests on 44 magnetic insulators of 3d metals, HSE06 missed the measured gap, mostly an edge of absorption, by 0.7 eV on average, and was usually too wide.", "The remaining notes are on the crystal's structure and ground state.", "In our tests on five chlorides and bromides, the gap in r²SCAN with a U was up to 1.5 eV too narrow.", "r²SCAN+U+rVV10 can choose the wrong magnetic order, or give one to a crystal that really has none."], "caution": "Some of these results are doubtful; see the notes after them.", "structure": {"cell": {"a": 3.793, "b": 6.575, "c": 12.294}, "sites": [["Ti", "2a", 0, -0.0985, -0.0014], ["Ti", "2a", 0, 0.5981, 0.5], ["Br", "2a", 0, 0.2663, 0.3709], ["Br", "2a", 0, 0.9332, 0.6269], ["Cl", "2a", 0, 0.2345, 0.89], ["Cl", "2a", 0, 0.5715, 0.1092]], "relaxed_in": "r²SCAN+U+rVV10 (U = 1.4 eV on Ti)", "starting_structure": "a calculated one from the Open Quantum Materials Database"}, "values": {"refractive_index_at_long_wavelengths": 1.93, "electronic_permittivity": 3.72, "refractive_index_at_589_nm": 2.0, "refractive_index_at_589_nm_by_polarisation": {"along a": 2.04, "along b": 2.07, "along c": 1.89}, "birefringence_at_long_wavelengths": 0.115, "birefringence_at_589_nm": 0.179, "abbe_number": null, "onset_of_direct_absorption_at_1_per_μm_eV": 2.77, "onset_above_band_gap_eV": 0.14, "onset_of_direct_absorption_at_10_per_μm_eV": 2.83, "direct_absorption_at_589_nm_per_μm": 0, "efficiency_of_an_ideal_solar_cell_0.5_μm_thick_by_direct_absorption_percent": 6.0}, "ground_state": {"method": "r²SCAN+U+rVV10", "program": "dft", "energy_above_hull_meV_per_atom": 6, "magnetic_order": "antiferromagnetic"}, "notes_on_the_results": {"notes": ["Every transition is moved up by 0.54 eV, which makes the least direct gap 2.73 eV, as in HSE06. The band gap in HSE06 is 2.64 eV, and without phonons nothing is absorbed between the two.", "The transition across r²SCAN+U+rVV10's least direct gap is forbidden or nearly so: its Kane energy 2|p|²/m is under 0.01 eV. No transition at that point up to 3.0 eV higher has a mean Kane energy of 1 eV. But absorption is strong just above that gap, so the transition across the least direct gap doesn't describe the edge.", "Some polarisation reaches 1 per μm at 2.76 eV, but from 3.26 to 3.49 eV none does, and only at 3.81 eV do they all. By axis, it is first reached at 2.78 eV along a, 2.76 eV along b and 3.81 eV along c. In between, the strongest absorption falls back to 0.04 per μm, at 3.33 eV.", "Up to 10 eV, the mean ε₂, smoothed by 0.1 eV, has peaks of 1.2 at 2.9 eV, 0.97 at 3.9 eV, 0.83 at 5.0 eV and 5.1 at 7.6 eV.", "The mean index rises by 0.0958 from 656 to 486 nm, for an Abbe number of 10.5, which doesn't count, since the crystal absorbs at or near those wavelengths.", "Sunlight (AM1.5G) offers 4.6 mA/cm² above the band gap of 2.64 eV, of which a film 500 nm thick on a mirror, with no reflection at its front, absorbs 2.8 by direct transitions. With only the radiative loss of a perfect absorber with that gap, a film's efficiency would be 6.0%.", "The order of its spins splits polarisations that the given structure makes alike, so the spread of the onsets is unsure, and the birefringence may owe something to that order.", "A weaker band lies below the main absorption, and the onset at 1 per μm may be either's.", "The remaining notes are on the crystal's structure and ground state.", "The crystal's relaxation moved far from the starting structure."]}, "run_times": {"this_property": ["HSE06 single point with band energies (24 atoms, 12 k-points, bands at 4 k-points, spin-polarised): 2.0 min on 16 vCPUs (Intel Xeon).", "r²SCAN+U+rVV10 single point with independent-particle optics (24 atoms, 60 k-points, 30-point k-mesh for the optics, 255 bands, k·p interpolation between the k-points, spin-polarised): 2.6 min on 16 vCPUs (Intel Xeon).", "r²SCAN+U+rVV10 single point with independent-particle optics (24 atoms, 60 k-points, 1 k-point for the optics, 82 empty bands, spin-polarised): 3.0 min on 16 vCPUs (Intel Xeon).", "Together these used 2.1 vCPU-hours."]}}